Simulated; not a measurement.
{"formula": "K3NpSi2O8", "space_group": "C2/m", "property": "refractive index and optical absorption", "method": {"name": "r²SCAN by independent particles, moved to HSE06's gap, without excitons, local fields, phonons or spin–orbit coupling", "program": "dft", "known_error": "We have no test on magnets, and in our tests on 54 other crystals with direct gaps over 1.2 eV, it missed the refractive index measured below the gap by 3% on average."}, "notes": ["Spin–orbit coupling, which is left out, splits a partly filled f shell, and may change the gap and this spectrum markedly.", "The onsets share the error of HSE06's gap. We have no test on such magnets, and in our tests on four magnetic dioxides of actinides HSE06 missed the measured gap by 0.3 eV on average.", "Coordinates of k are in the reciprocal axes of the conventional cell.", "The remaining notes are on the crystal's structure and ground state.", "A partly filled 5f shell has several states in r²SCAN, and a calculation can end in one that is up to 0.1 eV per atom above the lowest, with another gap and another ranking of the magnetic orders. An order of the 5f electrons can distort a crystal far more here than it really does: in our tests it strained a cubic one by 3.5%.", "The ground state's moments on neptunium are the spins alone, without the orbital moments that spin–orbit coupling brings. The real moments on neptunium, and their order, may be quite different, or they may vanish.", "r²SCAN puts the filled 5f levels of neptunium too high and the empty ones too low, so the real gap may be much wider than r²SCAN's, as it was by 1.5 to 2 eV in our tests of three dioxides.", "With spin–orbit coupling a gap in r²SCAN is usually too narrow, so it needn't be nearer the real one than the gap without.", "r²SCAN can choose the wrong magnetic order, or give one to a crystal that really has none."], "caution": "Some of these results are doubtful; see the notes after them.", "values": {"refractive_index_at_long_wavelengths": 1.73, "electronic_permittivity": 3.0, "refractive_index_at_589_nm": 1.77, "refractive_index_at_589_nm_by_polarisation": {"at 5° from c": 1.74, "along b": 1.75, "nearly perpendicular to the bc plane": 1.81}, "birefringence_at_long_wavelengths": 0.063, "birefringence_at_589_nm": 0.072, "abbe_number": 28, "onset_of_direct_absorption_at_1_per_μm_eV": 3.36, "onset_above_band_gap_eV": 0.21, "onset_of_direct_absorption_at_10_per_μm_eV": 4.36, "direct_absorption_at_589_nm_per_μm": 0, "efficiency_of_an_ideal_solar_cell_0.5_μm_thick_by_direct_absorption_percent": 1.4}, "structure": {"cell": {"a": 9.284, "b": 5.664, "c": 8.102, "beta": 90.55}, "sites": [["K", "2a", 0, 0, 0], ["K", "4i", 0.3084, 0, 0.2052], ["Np", "2c", 0, 0, 0.5], ["Si", "4i", 0.3437, 0, 0.7124], ["O", "4i", 0.2177, 0, 0.5647], ["O", "4i", 0.2712, 0, 0.8879], ["O", "8j", 0.0533, 0.2657, 0.3148]], "relaxed_in": "r²SCAN", "starting_structure": "a calculated one from the Alexandria database"}, "ground_state": {"method": "r²SCAN", "program": "dft", "energy_above_hull_meV_per_atom": 44, "magnetic_order": "ferromagnetic", "kind_of_order_is_decided_in_this_method": false}, "notes_on_the_results": {"notes": ["Every transition is moved up by 1.98 eV, which makes the least direct gap 3.21 eV, as in HSE06. The band gap in HSE06 is 3.15 eV, and without phonons nothing is absorbed between the two.", "The transition across r²SCAN's least direct gap, at the zone-boundary point k = (1, 0, −0.5), is forbidden or nearly so: its Kane energy 2|p|²/m is under 0.01 eV. No transition at that point up to 3.0 eV higher has a mean Kane energy of 1 eV.", "Some polarisation reaches 1 per μm at 3.30 eV, and at 4.10 eV all of them do, a spread of 0.80 eV. The first polarisation lies nearly perpendicular to the bc plane and the last nearly perpendicular to the bc plane, 5° apart. In between, the strongest absorption falls back to 0.83 per μm, at 3.51 eV.", "Up to 10 eV, the mean ε₂, smoothed by 0.1 eV, has peaks of 0.87 at 4.5 eV and 1.8 at 5.9 eV.", "Sunlight (AM1.5G) offers 1.2 mA/cm² above the band gap of 3.15 eV, of which a film 500 nm thick on a mirror, with no reflection at its front, absorbs 0.5 by direct transitions. With only the radiative loss of a perfect absorber with that gap, a film's efficiency would be 1.4%. That is as uncertain as the absorption near the edge.", "The shift exceeds the gap that it corrects, so the strength of the absorption near the edge is uncertain. Where that absorption is strong, the index is uncertain too, even at long wavelengths. In a magnet one shift for all transitions is crude, and those within an ion's own shell, which colour many such crystals, are missing. With Np, spin–orbit coupling could lower the edge by anything from almost nothing to about 1.2 eV, and no value from this spectrum is corrected for that. If p, d or f levels of Np form a band edge, spin–orbit coupling mixes them, which can brighten a weak or forbidden transition, though not one that parity forbids, and can shrink the spread between polarisations. r²SCAN misplaces the f levels of Np, so the transitions from or to them are unreliable.", "The remaining notes are on the crystal's structure and ground state.", "The crystal's relaxation moved far from the starting structure.", "The crystal's relaxation began in space group P-3m1 with 14 atoms in the primitive cell, and didn't keep that symmetry.", "The magnetic order is undecided, since the lowest states are too close to rank with confidence."]}, "run_times": {"this_property": ["HSE06 single point with band energies, 2 runs (14 atoms, 36 k-points, bands at 4 k-points, spin-polarised): 1.8 to 3.3 min each on 16 vCPUs (Intel Xeon).", "PBEsol+U single point, 2 runs (14 atoms, 18 k-points, spin-polarised): 13 to 17 s each on 4 vCPUs (Intel Xeon).", "PBEsol+U search for the lowest filling of the orbitals (14 atoms, 18 k-points, spin-polarised, light settings): 39 s on 4 vCPUs (Intel Xeon).", "r²SCAN single point with independent-particle optics, 2 runs (14 atoms, 180 k-points, spin-polarised): 34 s (1 k-point for the optics, 31 empty bands) and 4.4 min (57 empty bands, k·p interpolation between the k-points) on 16 vCPUs (Intel Xeon).", "Together these used 2.8 vCPU-hours."]}}